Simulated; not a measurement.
{"formula": "NbBi", "space_group": "Pmma", "property": "relaxed structure and formation energy", "method": {"name": "r²SCAN+rVV10", "program": "dft", "known_error": "On layered crystals in our tests, it missed measured formation enthalpies by 0.08 eV per atom and volumes by 1.9% on average. Its competing phases and elements may have used any of our builds. Put on one zero, their energies agreed within 0.13 meV per atom in nine of ten, but about one magnetic run in fifty ended in another state."}, "notes": ["The values with spin–orbit coupling rest on a further run, with no atom moved. All the others leave it out. In our tests on four compounds of Pb, formation energies lay 0.12 eV per atom below measured enthalpies on average without the coupling, and 0.03 below with it.", "The hull is built from a list of measured and predicted phases of these elements, in the same method. Most of those were relaxed by a learned potential and then loosely by DFT, which in a few left the potential's cell as it was.", "In our tests the cohesive energies of 22 transition metals missed by 0.4 eV per atom on average, and a compound carries its elements' errors in proportion.", "Without spin–orbit coupling, which lowers free atoms of Tl, Pb, Bi and Po, the cohesive energy is too high.", "The states at the Fermi level are averaged over about 0.1 eV.", "A label such as Nb1 counts that element's sites, in the structure's order.", "The formation energy is relative to bcc Nb and rhombohedral Bi."], "structure": {"cell": {"a": 5.62, "b": 4.604, "c": 7.794}, "sites": [["Nb", "2a", 0, 0, 0], ["Nb", "2f", 0.25, 0.5, 0.1189], ["Bi", "2e", 0.25, 0, 0.3556], ["Bi", "2f", 0.25, 0.5, 0.7489]], "relaxed_in": "r²SCAN+rVV10", "before_relaxation": {"source": "a calculated one from the Open Quantum Materials Database", "space_group": "Pmma", "cell": {"a": 5.619, "b": 4.612, "c": 7.913}, "sites": [["Nb", "2a", 0, 0, 0], ["Nb", "2f", 0.25, 0.5, 0.1146], ["Bi", "2e", 0.25, 0, 0.3556], ["Bi", "2f", 0.25, 0.5, 0.7473]]}}, "values": {"formation_energy_eV_per_atom": 0.03, "energy_above_hull_meV_per_atom": 90, "cohesive_energy_eV_per_atom": 4.63, "band_gap_eV": 0.0, "states_at_fermi_level_per_eV_per_atom": 0.6, "unenhanced_sommerfeld_coefficient_mJ_per_K2_per_mol_of_atoms": 1.41, "density_g_per_cm3": 9.94, "volume_Å3_per_atom": 25.21, "magnetic_order": "none", "formation_energy_with_spin_orbit_eV_per_atom": 0.056, "band_gap_with_spin_orbit_eV": 0.0, "states_at_fermi_level_with_spin_orbit_per_eV_per_atom": 0.59, "dimensions_of_bonding": 2, "is_polar": false, "nearest_neighbours_Å": {"Nb–Nb": 2.81, "Nb–Bi": 2.88}, "neighbours": {"Nb1": "6 Nb (2 at 2.81 and 4 at 2.85 Å) and 6 Bi (2 at 3.11 and 4 at 3.33 Å)", "Nb2": "6 Nb (4 at 2.85 and 2 at 3.37 Å) and 5 Bi (1 at 2.88, 2 at 2.95 and 2 at 2.99 Å)", "Bi1": "4 Nb (2 at 2.95 and 2 at 3.11 Å)", "Bi2": "7 Nb (1 at 2.88, 2 at 2.99 and 4 at 3.33 Å)"}, "shortest_distances_of_other_pairs_Å": {"Bi–Bi": 3.6}, "lowest_mixture_of_other_formulas": [{"formula": "Nb3Bi2", "space_group": "I4/mmm", "share_of_atoms": 0.833, "formation_energy_eV_per_atom": -0.073, "structure_is_from": "our own calculations"}, {"formula": "Bi", "share_of_atoms": 0.167}], "energy_above_that_mixture_meV_per_atom": 90}, "notes_on_the_results": {"notes": ["DFT reaches this structure both by itself and after a learned potential has taken the relaxation's first steps. No distortion of lower symmetry was looked for, except any that an order of spins or orbitals brings, so the crystal may be unstable against one.", "The strongest bonds, judged by their lengths, form layers, and the shortest contact between those is Bi–Bi at 3.60 Å.", "Another structure of this formula, one from our own calculations in space group P4/nmm, lies 88 meV per atom below the crystal. That structure has a formation energy of −0.058 eV per atom and 24.3 Å³ per atom, and is listed with 4 atoms in its primitive cell. On its own mesh of k-points, that structure's gap is zero in r²SCAN+rVV10.", "No lower state came from starting with parallel spins."]}, "run_times": {"relaxation_and_ground_state": ["The learned potential PET-MAD, first guess at the structure, which DFT may not use (8 atoms): 13 s on 4 vCPUs (AMD EPYC).", "r²SCAN+rVV10 single point, 5 runs (8 atoms): from 9 s (180 k-points, light settings) to 19 s (180 k-points, spin-polarised, light settings) on 4 vCPUs (AMD EPYC), summing to 63 s.", "r²SCAN+rVV10 relaxation, 2 runs (8 atoms): 12 s (180 k-points, 7 steps) and 14 s (450 k-points, 6 steps) on 16 vCPUs (AMD EPYC).", "r²SCAN+rVV10 relaxation, 2 runs (8 atoms, 72 k-points): 11 s (4 steps) and 16 s (5 steps) on 4 vCPUs (AMD EPYC).", "r²SCAN+rVV10 single point with band energies (8 atoms, 224 k-points, bands at 180 k-points): 10 s on 16 vCPUs (AMD EPYC).", "r²SCAN+rVV10 single point with density of states (8 atoms, 108 k-points, 864-point k-mesh for the density of states): 9 s on 16 vCPUs (AMD EPYC).", "r²SCAN+rVV10+SOC single point with density of states (8 atoms, 108 k-points, 864-point k-mesh for the density of states): 25 s on 16 vCPUs (AMD EPYC).", "Together these used 26 vCPU-minutes."]}}